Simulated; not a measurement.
{"material": "amorphous SiO₂/largely crystalline HfO₂ with an oxide layer of Ba, at 10.9×10¹⁴ cations/cm²", "family": "thinner and thicker dipole layers between amorphous silica and largely crystalline hafnia", "design": {"dopant": "Ba", "codopant": null, "share": 50, "cations": 12}, "added_cations_1e14_per_cm2": {"Ba": 10.88}, "method": "Learned potentials made this structure. NEP89 quenched the two films, and PET-MAD relaxed them, and then, with every mass set to 25 u, melted the middle of the stack at 5000 K, held it at 3200 K for 4.5 ps, cooled it to 1400 K in 9 ps and then to 100 K, and relaxed it. r²SCAN at 500 eV (PAW, Γ point, dipole correction) then relaxed it for up to 12 steps, towards 0.12 eV/Å. Atoms tagged 0 stayed where the potentials put them, and those tagged 2 moved as one body. The undoped stacks' and crystalline oxides' values were calculated beforehand in the DFT code, with the same PAW files. A threshold shift is the vacuum step of a blank, which is the same stack with a layer of HfO₂, less this stack's. The blank's layer has as many cations as this one. What HSE06 adds to the blank is taken from a blank with eight. No cell was tested for whether bonds still join the silica to the hafnia.", "check_against_measurements": "At this dose the method failed its check. With La, Al and Y, mean shifts from the blank were 0.37 V off, where predicting no shift gives 0.29, though the three came out in the measured order. From the stack with no layer, which wasn't the check's zero, they were 0.20 V off. The measured values were interpolated or scaled from other doses, and the other elements and quantities are unchecked at this one. No measured shift was compared for Ba.", "limits": "There is no silicon channel, gate metal or fixed charge, and the layer was put at the interface by hand. The potentials have no explicit long-range electrostatics. PET-MAD's energies favour large dipoles more than r²SCAN's do, so it probably exaggerates differences between layers. The slab's free faces can set its gap. The melt's height is fixed by an assumed volume for each oxide, which the added thickness mostly repeats.", "note": "This is one small glass. Its step scatters from glass to glass by 0.6 to 1.2 V, depending on the layer, so only the mean of many is a prediction. A state's shares are as the DFT code divides it among the atoms, and another division would give other shares.", "zero_of_the_shifts": "The blank only adds HfO₂ to HfO₂, which should shift nothing, yet its vacuum step lies 0.41 ± 0.05 V from that of the stack with no layer, for an unknown cause. So the zero of these shifts is unsure by about that much, and those from the blank were mostly more negative than the measured ones.", "threshold_shift_of_all_cells_V": {"mean": -1.905, "standard_error": 0.092, "cells": 128, "mean_from_the_stack_with_no_layer": -1.495}, "r2SCAN": {"vacuum_step_hafnia_less_silica_eV": 1.376, "slab_gap_eV": 2.335, "highest_filled_state_shares": {"O": 0.94, "Si": 0.0, "Hf": 0.04, "Ba": 0.01}, "lowest_empty_state_shares": {"O": 0.7, "Si": 0.27, "Hf": 0.0, "Ba": 0.03}, "threshold_shift_V": -3.32, "largest_force_left_eV_per_angstrom": 0.042, "dopants": {"Ba": {"effective_coordination_number": 5.19, "oxygen_bond_angstrom": 2.661, "share_of_its_oxygens_on_Si": 0.31, "share_of_its_oxygens_on_Hf": 0.66}}, "Si_O_Si_bridges": 44, "oxygens_on_one_Si": 7, "O_O_bonds": 0}, "structure_from_the_learned_potentials": {"cell_angstrom": [10.5, 10.5, 31.0], "elements": "O O O O O Si Si O O O O O O O Si O O Si O O O Si Si Si Si O O Si O O O Si O Si O O O O O O O Si O O O Si O Si O O Si Si O O Si O Si O O Si Si O O O Si O Si O O Si O Si Hf Hf Hf Hf Hf O O O O Hf O O Hf O Hf Hf Hf O O O O Hf O Hf O O O O O O O O O O O O O O O Hf Hf O Hf O Hf O O O Hf O Hf O O O O Hf O Hf O Hf Hf Hf O O O O O O O O O Hf Ba O Ba O O Ba O Ba O O O Ba Ba O Ba Ba Ba O O Ba Ba O Ba O", "tags": "111011110011111000011110100010110000011011011000010000010010110001100001212121212122212122111222111222212211211212212212111122111111212212212211111111111111111111111111", "positions_angstrom": [[3.508, 1.192, 12.415], [2.586, 5.748, 12.492], [2.409, 4.85, 9.874], [6.349, 4.383, 5.651], [6.904, 8.961, 9.151], [3.322, 5.166, 11.232], [3.191, 2.221, 11.171], [4.77, 5.937, 11.004], [3.03, 7.819, 6.003], [0.044, 4.913, 8.381], [1.271, 10.39, 12.19], [7.709, 2.82, 12.206], [2.343, 7.816, 10.514], [7.264, 4.961, 11.065], [2.312, 0.483, 13.35], [4.617, 9.996, 6.171], [5.6, 1.878, 5.657], [1.66, 4.864, 8.438], [2.139, 3.711, 7.405], [10.31, 1.434, 16.354], [7.061, 7.485, 11.239], [7.621, 3.417, 10.708], [2.402, 8.304, 9.069], [7.954, 4.515, 5.915], [6.318, 6.175, 10.588], [3.749, 8.804, 8.352], [10.024, 2.492, 7.337], [2.183, 3.877, 5.784], [6.372, 2.79, 9.916], [4.959, 3.397, 7.73], [0.908, 3.781, 15.672], [0.497, 0.928, 11.172], [3.728, 3.622, 5.354], [8.817, 10.15, 6.051], [9.662, 0.844, 5.319], [1.021, 2.878, 5.189], [1.15, 9.013, 8.35], [7.747, 0.828, 13.989], [6.369, 6.34, 8.995], [2.187, 6.271, 7.842], [1.559, 1.636, 14.233], [8.641, 1.799, 13.098], [5.723, 0.973, 8.13], [9.359, 8.548, 9.857], [2.95, 9.735, 14.075], [6.803, 7.678, 8.202], [1.872, 5.429, 5.376], [10.202, 9.527, 8.834], [5.679, 7.827, 7.033], [7.73, 9.967, 11.531], [5.149, 3.364, 6.103], [10.038, 2.383, 5.709], [9.385, 9.998, 7.552], [8.171, 4.303, 7.53], [5.798, 0.552, 6.548], [3.935, 1.88, 9.776], [9.48, 3.697, 8.279], [8.848, 3.365, 5.169], [0.117, 0.315, 9.744], [4.233, 8.568, 6.838], [7.832, 8.809, 10.507], [8.968, 3.276, 9.776], [7.244, 10.468, 6.168], [8.555, 5.945, 5.398], [9.135, 7.288, 6.118], [1.578, 2.138, 10.937], [5.24, 2.294, 8.895], [8.223, 7.359, 7.477], [0.26, 7.228, 6.296], [1.817, 6.752, 6.331], [8.934, 8.699, 5.316], [0.326, 2.358, 15.155], [0.997, 1.401, 25.395], [6.321, 5.06, 21.851], [3.591, 3.152, 24.31], [1.038, 8.278, 21.915], [8.84, 6.651, 24.287], [4.835, 5.028, 20.66], [2.475, 4.9, 24.014], [6.378, 7.26, 21.683], [7.72, 4.902, 24.002], [4.837, 1.461, 21.695], [4.962, 3.156, 25.784], [7.404, 10.146, 25.82], [6.256, 1.4, 25.406], [8.714, 10.25, 22.191], [3.592, 6.653, 24.307], [10.375, 5.895, 15.78], [8.838, 10.151, 24.286], [2.148, 3.149, 25.831], [3.586, 3.069, 22.192], [1.142, 6.141, 21.535], [4.649, 10.382, 17.688], [6.257, 4.901, 25.403], [10.206, 3.151, 25.762], [1.001, 4.899, 25.397], [1.802, 0.973, 19.993], [9.75, 1.397, 20.276], [1.055, 3.495, 21.421], [5.001, 1.408, 23.825], [5.002, 8.402, 23.823], [7.405, 6.651, 25.818], [2.147, 6.652, 25.824], [2.57, 8.507, 20.603], [7.721, 8.401, 23.999], [10.249, 1.405, 23.805], [10.109, 5.104, 19.448], [9.024, 3.093, 22.192], [10.249, 8.405, 23.807], [2.647, 4.589, 19.351], [7.483, 10.244, 17.255], [6.258, 8.399, 25.402], [9.873, 4.911, 21.411], [7.405, 3.152, 25.82], [1.0, 8.402, 25.394], [3.952, 10.154, 22.208], [3.59, 10.154, 24.306], [4.961, 10.154, 25.778], [7.684, 8.823, 19.549], [2.146, 10.152, 25.827], [3.191, 10.13, 19.288], [7.804, 4.913, 20.638], [7.909, 1.6, 21.154], [7.265, 1.69, 19.2], [10.208, 6.652, 25.761], [4.961, 6.653, 25.783], [3.587, 6.649, 22.24], [6.309, 10.333, 18.906], [4.459, 1.308, 19.761], [4.576, 8.291, 21.589], [4.904, 8.888, 19.715], [2.767, 4.793, 21.319], [8.838, 3.152, 24.287], [0.676, 1.448, 21.647], [2.473, 1.404, 24.012], [10.249, 4.9, 23.809], [1.176, 10.178, 22.334], [2.476, 8.405, 24.014], [4.999, 4.906, 23.824], [2.071, 9.301, 17.921], [10.205, 10.157, 25.76], [7.72, 1.401, 24.009], [10.108, 8.388, 20.584], [8.159, 8.464, 21.423], [0.739, 3.03, 18.573], [8.962, 6.676, 22.216], [7.102, 5.51, 14.382], [9.642, 6.712, 14.187], [1.883, 6.426, 15.675], [4.962, 3.536, 18.615], [6.199, 7.944, 14.662], [7.606, 2.262, 16.422], [8.723, 4.825, 16.325], [9.882, 7.342, 17.061], [3.751, 3.637, 11.696], [3.255, 4.456, 14.782], [8.01, 6.217, 18.458], [6.342, 2.874, 21.753], [1.469, 6.865, 18.737], [3.889, 8.539, 16.171], [8.392, 8.998, 15.299], [9.553, 2.694, 14.139], [6.422, 0.161, 21.205], [9.999, 9.987, 18.437], [5.696, 9.705, 12.954], [5.5, 4.136, 16.034], [1.206, 7.704, 12.946], [9.708, 1.333, 11.983]]}, "structure_after_r2SCAN": {"cell_angstrom": [10.5, 10.5, 31.0], "elements": "O O O O O Si Si O O O O O O O Si O O Si O O O Si Si Si Si O O Si O O O Si O Si O O O O O O O Si O O O Si O Si O O Si Si O O Si O Si O O Si Si O O O Si O Si O O Si O Si Hf Hf Hf Hf Hf O O O O Hf O O Hf O Hf Hf Hf O O O O Hf O Hf O O O O O O O O O O O O O O O Hf Hf O Hf O Hf O O O Hf O Hf O O O O Hf O Hf O Hf Hf Hf O O O O O O O O O Hf Ba O Ba O O Ba O Ba O O O Ba Ba O Ba Ba Ba O O Ba Ba O Ba O", "tags": "111011110011111000011110100010110000011011011000010000010010110001100001212121212122212122111222111222212211211212212212111122111111212212212211111111111111111111111111", "positions_angstrom": [[3.563, 1.189, 12.355], [2.626, 5.73, 12.469], [2.414, 4.848, 9.86], [6.349, 4.383, 5.651], [6.89, 8.975, 9.118], [3.351, 5.162, 11.207], [3.212, 2.221, 11.14], [4.788, 5.938, 10.955], [3.03, 7.819, 6.003], [0.044, 4.913, 8.381], [1.318, 10.404, 12.195], [7.745, 2.834, 12.191], [2.364, 7.867, 10.551], [7.29, 4.972, 11.027], [2.383, 0.512, 13.33], [4.617, 9.996, 6.171], [5.6, 1.878, 5.657], [1.66, 4.864, 8.438], [2.139, 3.711, 7.405], [10.398, 1.414, 16.211], [7.083, 7.502, 11.203], [7.633, 3.424, 10.705], [2.407, 8.369, 9.117], [7.954, 4.515, 5.915], [6.339, 6.186, 10.577], [3.749, 8.804, 8.352], [10.024, 2.492, 7.337], [2.183, 3.877, 5.784], [6.381, 2.796, 9.909], [4.959, 3.397, 7.73], [0.97, 3.811, 15.657], [0.539, 0.922, 11.167], [3.728, 3.622, 5.354], [8.817, 10.15, 6.051], [9.662, 0.844, 5.319], [1.021, 2.878, 5.189], [1.15, 9.013, 8.35], [7.863, 0.871, 13.978], [6.382, 6.338, 8.978], [2.187, 6.271, 7.842], [1.662, 1.727, 14.148], [8.721, 1.85, 13.076], [5.723, 0.973, 8.13], [9.338, 8.555, 9.828], [3.034, 9.799, 14.093], [6.803, 7.678, 8.202], [1.872, 5.429, 5.376], [10.202, 9.527, 8.834], [5.679, 7.827, 7.033], [7.704, 10.041, 11.449], [5.149, 3.364, 6.103], [10.038, 2.383, 5.709], [9.385, 9.998, 7.552], [8.171, 4.303, 7.53], [5.798, 0.552, 6.548], [3.932, 1.865, 9.734], [9.48, 3.697, 8.279], [8.848, 3.365, 5.169], [0.15, 0.306, 9.735], [4.233, 8.568, 6.838], [7.814, 8.84, 10.485], [8.973, 3.27, 9.762], [7.244, 10.468, 6.168], [8.555, 5.945, 5.398], [9.135, 7.288, 6.118], [1.603, 2.142, 10.9], [5.248, 2.295, 8.9], [8.223, 7.359, 7.477], [0.26, 7.228, 6.296], [1.817, 6.752, 6.331], [8.934, 8.699, 5.316], [0.414, 2.407, 15.081], [1.431, 1.492, 25.314], [6.524, 5.144, 21.766], [4.025, 3.243, 24.229], [1.312, 8.388, 21.837], [9.274, 6.742, 24.205], [5.235, 5.08, 20.358], [2.909, 4.991, 23.933], [6.766, 7.366, 21.54], [8.154, 4.993, 23.921], [5.185, 1.553, 21.648], [5.396, 3.247, 25.702], [7.838, 10.237, 25.739], [6.69, 1.491, 25.325], [9.139, 10.393, 22.077], [4.026, 6.744, 24.226], [10.452, 5.923, 15.79], [9.272, 10.242, 24.204], [2.582, 3.24, 25.75], [4.015, 3.217, 22.1], [1.547, 6.227, 21.42], [4.844, 10.547, 17.631], [6.691, 4.992, 25.322], [10.64, 3.242, 25.68], [1.435, 4.99, 25.315], [2.017, 1.061, 19.855], [9.995, 1.543, 20.067], [1.433, 3.557, 21.32], [5.435, 1.499, 23.743], [5.436, 8.493, 23.742], [7.839, 6.743, 25.736], [2.581, 6.743, 25.742], [2.924, 8.551, 20.578], [8.155, 8.492, 23.918], [10.683, 1.496, 23.724], [10.384, 5.181, 19.405], [9.493, 3.078, 22.094], [10.683, 8.496, 23.726], [2.913, 4.669, 19.218], [7.644, 10.33, 17.165], [6.692, 8.49, 25.32], [10.235, 5.004, 21.382], [7.839, 3.244, 25.738], [1.434, 8.494, 25.313], [4.332, 10.234, 22.127], [4.024, 10.246, 24.225], [5.395, 10.246, 25.697], [8.002, 8.965, 19.474], [2.58, 10.243, 25.746], [3.411, 10.213, 19.275], [8.186, 5.015, 20.788], [8.205, 1.748, 21.013], [7.449, 1.849, 19.077], [10.642, 6.744, 25.68], [5.395, 6.744, 25.702], [4.098, 6.631, 22.134], [6.54, 10.441, 18.849], [4.73, 1.339, 19.748], [4.933, 8.364, 21.495], [5.21, 8.962, 19.606], [3.113, 4.865, 21.181], [9.272, 3.243, 24.206], [0.846, 1.55, 21.563], [2.907, 1.495, 23.93], [10.683, 4.991, 23.728], [1.512, 10.292, 22.17], [2.91, 8.496, 23.932], [5.433, 4.997, 23.742], [2.316, 9.353, 17.892], [10.639, 10.248, 25.679], [8.154, 1.492, 23.927], [10.453, 8.506, 20.432], [8.524, 8.6, 21.331], [0.987, 3.11, 18.5], [9.451, 6.858, 22.131], [7.182, 5.587, 14.415], [9.716, 6.729, 14.198], [1.946, 6.474, 15.516], [5.077, 3.492, 18.421], [6.332, 8.061, 14.648], [7.772, 2.328, 16.42], [8.79, 4.888, 16.346], [10.024, 7.4, 17.027], [3.801, 3.632, 11.629], [3.32, 4.449, 14.729], [8.194, 6.28, 18.576], [6.698, 2.982, 21.698], [1.679, 6.942, 18.704], [4.121, 8.631, 16.22], [8.588, 9.057, 15.311], [9.665, 2.779, 14.045], [6.791, 0.274, 21.112], [10.265, 10.077, 18.339], [5.805, 9.89, 13.077], [5.57, 4.172, 15.856], [1.356, 7.709, 13.137], [9.731, 1.339, 11.929]]}, "run_times": ["melt and quench of 2 cells with the learned potential PET-MAD, 64 runs (168 atoms): 2,013 to 5,289 s each on 4 vCPUs (AMD EPYC, Intel Xeon).", "r²SCAN relaxation, 127 runs (168 atoms): 137 to 1,746 s each on 16 vCPUs (AMD EPYC, Intel Xeon).", "HSE06 single point, 4 runs (168 atoms): 495 to 1,125 s each on 16 vCPUs (AMD EPYC, Intel Xeon).", "r²SCAN relaxation (168 atoms): 643 s on 16 vCPUs (AMD EPYC)."]}